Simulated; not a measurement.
{"formula": "La2Co", "space_group": "C2/m", "property": "relaxed structure and formation energy", "method": {"name": "r²SCAN", "program": "dft", "known_error": "On layered and molecular crystals in our tests, it missed measured formation enthalpies by 0.09 eV per atom on average, and without dispersion forces made volumes 4% too large. Its competing phases and elements may have used any of our builds. Put on one zero, their energies agreed within 0.13 meV per atom in nine of ten, but about one magnetic run in fifty ended in another state."}, "notes": ["A learned potential took the relaxation's first steps, and DFT finished it. No distortion of lower symmetry was looked for, except any that an order of spins or orbitals brings, so the crystal may be unstable against one.", "The hull is built from a list of measured and predicted phases of these elements, in the same method. Most of those were relaxed by a learned potential and then loosely by DFT, which in a few left the potential's cell as it was.", "In our tests the cohesive energies of 22 transition metals missed by 0.4 eV per atom on average, and a compound carries its elements' errors in proportion.", "The states at the Fermi level are averaged over about 0.1 eV.", "A label such as La1 counts that element's sites, in the structure's order.", "The formation energy is relative to double hcp La and ferromagnetic fcc Co (lower in r²SCAN than its usual form).", "r²SCAN puts the magnetic metals Cr, Fe and Co too low in energy beside many of their compounds, so one that has been made can seem unstable, most of all where that element is among its competing phases. In our tests, the formation energies of CoSb, Co₂P, Zr₂Co, HfCo₂, FeGe, FeSi and Cr₃Si lay about 0.1 to 0.2 eV per atom above measured ones, but those of Pt's alloys with Cr or Fe (CrPt₃, FePt, FePt₃ and Fe₃Pt) lay about as far below."], "caution": "Some of these results are doubtful; see the notes after them.", "structure": {"cell": {"a": 13.528, "b": 3.846, "c": 8.865, "beta": 131.97}, "sites": [["La", "4i", 0.0596, 0, 0.2624], ["La", "4i", 0.285, 0, 0.2117], ["Co", "4i", 0.4102, 0, 1.0107]], "relaxed_in": "r²SCAN", "before_relaxation": {"source": "a calculated one from the Alexandria database", "space_group": "C2/m", "cell": {"a": 13.782, "b": 3.839, "c": 7.445, "beta": 118.49}, "sites": [["La", "4i", 0.0083, 0, 0.2451], ["La", "4i", 0.2635, 0, 0.2314], ["Co", "4i", 0.3946, 0, 0.9699]]}}, "values": {"formation_energy_eV_per_atom": 0.0, "energy_above_hull_meV_per_atom": 59, "cohesive_energy_eV_per_atom": 4.2, "band_gap_eV": 0.0, "states_at_fermi_level_per_eV_per_atom": 0.65, "unenhanced_sommerfeld_coefficient_mJ_per_K2_per_mol_of_atoms": 1.53, "density_g_per_cm3": 6.52, "volume_Å3_per_atom": 28.58, "magnetic_order": "none", "dimensions_of_bonding": 2, "is_polar": false, "nearest_neighbours_Å": {"Co–Co": 2.56, "La–Co": 2.59}, "neighbours": {"La1": "4 Co (2 at 2.59 and 2 at 3.32 Å, the nearest two 96° apart) and 7 La at 3.37 to 3.93 Å", "La2": "3 Co (2 at 2.76 and 1 at 3.17 Å, the nearest two 88° apart) and 8 La at 3.37 to 3.93 Å", "Co": "1 Co at 2.56 Å and 7 La (4 at 2.59 to 2.76 and 3 at 3.17 to 3.32 Å)"}, "lowest_mixture_of_other_formulas": [{"formula": "La4Co", "space_group": "I4_1/amd", "share_of_atoms": 0.556, "formation_energy_eV_per_atom": -0.05, "structure_is_from": "Alexandria"}, {"formula": "LaCo", "space_group": "P6_3/mmc", "share_of_atoms": 0.444, "formation_energy_eV_per_atom": -0.07, "structure_is_from": "our own calculations"}], "energy_above_that_mixture_meV_per_atom": 59}, "notes_on_the_results": {"notes": ["The crystal's relaxation moved far from the starting structure.", "The strongest bonds, judged by their lengths, form layers, and the shortest contact between those is La–La at 4.09 Å.", "Another structure of this formula, one from Alexandria in space group Pnma, lies 29 meV per atom below the crystal. That structure has a formation energy of −0.029 eV per atom and 26.5 Å³ per atom, and is listed with 12 atoms in its primitive cell. On its own mesh of k-points, that structure's gap is zero in r²SCAN.", "No lower state came from starting with parallel or opposed spins."]}, "run_times": {"relaxation_and_ground_state": ["The learned potential PET-OMat, first guess at the structure, which DFT may not use (6 atoms): 11 s on 4 vCPUs (Intel Xeon).", "r²SCAN single point, 7 runs (6 atoms): from 17 s (192 k-points, light settings) to 65 s (192 k-points, spin-polarised, light settings) on 4 vCPUs (Intel Xeon), summing to 4.2 min.", "r²SCAN single point, 4 runs (12 atoms, 96 k-points, spin-polarised, light settings): 15 to 20 s each on 16 vCPUs (Intel Xeon), summing to 68 s.", "r²SCAN relaxation, 3 runs (6 atoms): from 12 s (240 k-points, 4 steps) to 3.1 min (225 k-points, spin-polarised, 18 steps) on 16 vCPUs (Intel Xeon), summing to 4.7 min.", "r²SCAN single point with band energies (6 atoms, 300 k-points, bands at 348 k-points): 14 s on 16 vCPUs (Intel Xeon).", "Together these used 1.9 vCPU-hours."]}}